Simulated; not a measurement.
{"formula": "Li5AlS4", "space_group": "P2_1/m", "property": "band gap under pressure", "method": {"name": "r²SCAN, from cells of slightly less and more volume with the shape and atoms relaxed, at 0 K", "program": "dft", "known_error": "In our tests of r²SCAN on nine mostly stiff crystals without moments, the gap's dE/d ln V was on average 1.0 eV from the measured one and its dE/dP 7 meV per GPa, though a soft crystal's error per GPa can be many times that."}, "notes": ["The remaining notes are on the crystal's structure and ground state.", "The gap in r²SCAN is typically 20 to 30% too narrow, by our tests."], "caution": "Some of these results are doubtful; see the notes after them.", "structure": {"cell": {"a": 6.227, "b": 7.785, "c": 6.867, "beta": 90.76}, "sites": [["Li", "2a", 0, 0, 0], ["Li", "2e", 0.0159, 0.25, 0.4642], ["Li", "2e", 0.3446, 0.25, 0.8347], ["Li", "4f", 0.354, 0.5154, 0.3343], ["Al", "2e", 0.6322, 0.25, 0.1739], ["S", "2e", 0.2687, 0.25, 0.175], ["S", "2e", 0.7522, 0.25, 0.8676], ["S", "4f", 0.243, 0.5147, 0.6697]], "relaxed_in": "r²SCAN", "starting_structure": "a calculated one from the Open Quantum Materials Database"}, "values": {"gap_slope_with_pressure_meV_per_GPa": -35.1, "gap_slope_with_log_volume_eV": 1.28, "least_direct_gap_slope_with_log_volume_eV": -0.52, "hydrostatic_bulk_modulus_GPa": 36.3}, "ground_state": {"method": "r²SCAN", "program": "dft", "energy_above_hull_meV_per_atom": 10, "band_gap_eV": 4.2, "magnetic_order": "none"}, "notes_on_the_results": {"notes": ["With 2% less and more volume (steps of 0.02 in ln V), and the shape and atoms relaxed, the pressure changes by +0.76 and −0.69 GPa, which is a bulk modulus of 36.3 GPa. Each 1% of volume changes a by 0.41%, b by 0.24% and c by 0.34%, and the angles too.", "The r²SCAN gap changes by −26 meV when squeezed and by +25 meV when stretched, so dE/d ln V is 1.28 eV and dE/dP is −35.1 meV per GPa.", "The least direct gap changes by +10 meV when squeezed and by −11 meV when stretched, so its dE/d ln V is −0.52 eV and its dE/dP is 14.4 meV per GPa.", "A slope of under 1 eV in the volume is within the method's error, so even its sign is unsure.", "The remaining notes are on the crystal's structure and ground state.", "The crystal lies 10 meV per atom above another structure of this formula, one built by analogy with a form of Li₅AlO₄, in space group Pmmn."]}, "run_times": {"this_property": ["r²SCAN relaxation in a fixed cell, 9 runs (20 atoms, 108 k-points): from 9 s (1 step) to 21 s (5 steps) on 16 vCPUs (AMD EPYC), summing to 2.1 min.", "r²SCAN single point with band energies, 3 runs (20 atoms, 36 k-points, bands at 50 k-points): 6 to 10 s each on 16 vCPUs (AMD EPYC), summing to 26 s.", "Together these used 41 vCPU-minutes."]}}